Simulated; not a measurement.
{"formula": "Pd7GaTe2", "space_group": "I4/mmm", "property": "electric field gradients and quadrupole couplings", "method": {"name": "r²SCAN", "program": "our DFT code", "known_error": "In our tests on 74 crystals, 83 quadrupole couplings of various elements lay typically 10% from the measured ones, and within 25% four times in five, though small ones can be far off."}, "notes": ["The gradients are for atoms at rest. Vzz is the tensor's principal value of largest size. A coupling is the size of eQVzz/h, for the isotope's tabulated quadrupole moment Q (Stone, IAEA, INDC(NDS)-0833, 2021). A site's number counts its element's sites in the structure's order.", "Spin–orbit coupling is left out, which can move the gradients at and beside Te. In our tests it moved some heavy elements' by next to nothing, and Bi's in Bi₂Se₃ by over half."], "caution": "Some of these results are doubtful; see the notes after them.", "structure": {"cell": {"a": 4.007, "c": 22.059}, "sites": [["Pd", "2a", 0, 0, 0], ["Pd", "4d", 0, 0.5, 0.25], ["Pd", "8g", 0, 0.5, 0.0837], ["Ga", "2b", 0, 0, 0.5], ["Te", "4e", 0, 0, 0.1652]], "relaxed_in": "r²SCAN", "starting_structure": "a calculated one from the Alexandria database"}, "values": {"sites": {"Pd1": {"Vzz_1e21_V_per_m2": -3.59, "asymmetry": 0.0, "isotope": "105Pd", "quadrupole_coupling_size_MHz": 57.3, "highest_NQR_line_MHz": 17.2}, "Pd2": {"Vzz_1e21_V_per_m2": 2.82, "asymmetry": 0.0, "isotope": "105Pd", "quadrupole_coupling_size_MHz": 44.9, "highest_NQR_line_MHz": 13.5}, "Pd3": {"Vzz_1e21_V_per_m2": 4.18, "asymmetry": 0.05, "isotope": "105Pd", "quadrupole_coupling_size_MHz": 66.7, "highest_NQR_line_MHz": 20.0}, "Ga": {"Vzz_1e21_V_per_m2": -1.67, "asymmetry": 0.0, "Vzz_axis": "along c", "isotope": "69Ga", "quadrupole_coupling_size_MHz": 6.91, "highest_NQR_line_MHz": 3.45}, "Te": {"Vzz_1e21_V_per_m2": null}}}, "ground_state": {"method": "r²SCAN", "program": "our DFT code", "energy_above_hull_meV_per_atom": 47, "magnetic_order": "none"}, "notes_on_the_results": {"notes": ["In 10²¹ V/m², Vzz comes out as −1.0 (asymmetry 0.00) at Te. That isn't given as a value, since it changes much with the k-points.", "At Ga, a coarser mesh of k-points changes the gradient by 7%.", "By Löwdin's projections, Ga's p orbital along the axis of Vzz holds 0.76 electrons, and the two across it 0.68 each on average. These counts move charge from anions to cations, so they compare only between sites with like neighbours, and to about 0.03 electron. In our tests an imbalance of under 0.2 electron followed the gradient poorly.", "The gradient at Pd1, Pd2 and Pd3 is what is left of large parts that cancel. In our repeats of gradients over 0.3 × 10²¹ V/m² that passed our other checks, our DFT code's and VASP's sizes differed by over a quarter at 3 of 36 sites of Pd and 12 of 55 of Pt.", "At Pd1, Pd2 and Pd3, a coarser mesh of k-points may change the gradient by up to a quarter, or by 0.04 × 10²¹ V/m² where it is small."]}, "run_times": {"this_property": ["Our DFT code, r²SCAN single point with electric field gradients (10 atoms, 2,304 k-points): 13 s on 16 vCPUs (AMD EPYC).", "Our DFT code, r²SCAN single point with electric field gradients (10 atoms, 1,024 k-points): 50 s on 4 vCPUs (Intel Xeon).", "Our DFT code, r²SCAN single point (10 atoms, 576 k-points): 51 s on 4 vCPUs (Intel Xeon).", "Together these used 10 vCPU-minutes."]}}